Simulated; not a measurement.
{"formula": "Tl2TeBr6", "space_group": "P4/mnc", "property": "spin–orbit splittings at the band edges", "method": {"name": "r²SCAN with spin–orbit coupling", "program": "dft", "known_error": "In our tests on 11 semiconductors with no atom heavier than tellurium, r²SCAN's split-off energies were typically 5% under the measured ones (in Carrier and Wei, arXiv:cond-mat/0403409), while its gaps are usually too narrow, and its spin splittings have had only one test against measurement (Sakano et al., arXiv:1205.3005)."}, "notes": ["The bands, and so the gap, were made self-consistent with spin–orbit coupling, with no atom moved.", "The crystal has an inversion, which with time reversal keeps every level twofold, so no band's spins are split.", "The remaining notes are on the crystal's structure and ground state.", "Without spin–orbit coupling, the gap in r²SCAN+rVV10 of a halide of Tl or Pb is typically about 10% too narrow.", "With spin–orbit coupling a gap in r²SCAN+rVV10 is usually too narrow, so it needn't be nearer the real one than the gap without."], "structure": {"cell": {"a": 7.28, "c": 10.987}, "sites": [["Tl", "4d", 0, 0.5, 0.25], ["Te", "2a", 0, 0, 0], ["Br", "4e", 0, 0, 0.2476], ["Br", "8h", 0.2052, 0.3097, 0]], "relaxed_in": "r²SCAN+rVV10", "starting_structure": "a measured one from the Crystallography Open Database"}, "values": {"r²SCAN_gap_without_the_coupling_eV": 2.23, "r²SCAN_gap_with_the_coupling_eV": 2.05, "valence_top_at": "M", "conduction_bottom_at": "R", "valence_spin_splitting_meV": 0, "valence_spin_splitting_coefficient_α_eV_Å": 0, "conduction_spin_splitting_meV": 0, "conduction_spin_splitting_coefficient_α_eV_Å": 0}, "measured": ["Measured: optical gap 2.06 eV (optical)."], "ground_state": {"method": "r²SCAN+rVV10", "program": "dft", "energy_above_hull_meV_per_atom": 0, "magnetic_order": "none"}, "notes_on_the_results": {"notes": ["Without the coupling, neither edge is a threefold level that lies clear of the other bands, so no split-off energy is given."]}, "run_times": {"this_property": ["r²SCAN single point, 2 runs (18 atoms): 21 s (64 k-points) and 40 s (36 k-points) on 4 vCPUs (Intel Xeon).", "r²SCAN single point with band energies, 2 runs (18 atoms, 36 k-points): 9 s (bands at 20 k-points) and 16 s (bands at 29 k-points) on 16 vCPUs.", "r²SCAN single point with band energies, 3 runs (18 atoms, 36 k-points, bands at 10 k-points): 17 to 19 s each on 4 vCPUs (Intel Xeon), summing to 54 s.", "r²SCAN+SOC single point with band energies (18 atoms, 36 k-points, with a search for the band edges over many further k-points): 14 s on 16 vCPUs (AMD EPYC).", "Together these used 18 vCPU-minutes."]}}